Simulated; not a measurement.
{"formula": "Ca2Zn12Al5", "space_group": "R-3m", "property": "Bader charges", "method": {"name": "r²SCAN, with Bader's analysis of the density", "program": "our DFT code", "known_error": "In our tests on over 100 crystals, our DFT code's and VASP's mean charges of an element differed by 0.01 e in the median, and by about 0.3 e at most, in perchlorates, where our DFT code's match a calculation with all the electrons."}, "notes": ["Sites are numbered by element in the order of the structure's list, and are given only where an element's atoms differ by 0.05 e or more.", "A Bader charge is not an oxidation state: in a salt it's usually smaller, and in an alloy it also counts how the atoms share the space.", "Our own script averages the atoms' charges, and gives any maximum of the density on a bond between two like atoms of a non-metal or metalloid to those atoms.", "Electrons between the atoms, as in an electride, count as an atom's unless the density has a maximum there."], "structure": {"cell": {"a": 9.04, "c": 13.188}, "sites": [["Ca", "6c", 0, 0, 0.3369], ["Zn", "18f", 0.2993, 0, 0], ["Zn", "18h", 0.1628, 0.8372, 0.4878], ["Al", "6c", 0, 0, 0.0989], ["Al", "9d", 0.5, 0, 0.5]], "relaxed_in": "r²SCAN", "starting_structure": "a calculated one from the Alexandria database"}, "values": {"mean_charges_e": {"Ca": 1.35, "Zn": -0.44, "Al": 0.53}, "charges_of_unlike_sites_e": {"Al1": 0.14, "Al2": 0.78}, "mean_basin_volumes_Å3": {"Ca": 14.1, "Zn": 17.8, "Al": 13.8}}, "ground_state": {"method": "r²SCAN", "program": "our DFT code", "energy_above_hull_meV_per_atom": 32, "magnetic_order": "none"}, "run_times": {"this_property": ["Our DFT code, r²SCAN single point with Bader charges (19 atoms, 400 k-points): 24 s on 16 vCPUs (AMD EPYC)."]}}